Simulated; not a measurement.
{"formula": "In4Sb3As", "space_group": "P-43m", "property": "vacancy", "of": {"defect": "As vacancy", "charge": 0}, "method": {"name": "r²SCAN+rVV10 supercell, relaxed in a fixed cell", "program": "dft", "known_error": "In 25 pure metals the vacancy's energy was 0.3 eV from the measured one on average and up to 1.1 eV off; no alloy or metallic compound was checked, and of magnetic compounds only two oxides, whose O vacancies were 0.3 and 0.9 eV too high."}, "notes": ["It is in a supercell of 48 atoms that repeats every 11.1 Å.", "Its cell was run without spin, so no moment was looked for.", "In the compound the chemical potential of As is at most its element's, and wherever it is lower, the vacancy costs less by as much.", "The values leave out spin–orbit coupling."], "caution": "The crystal's structure or ground state is in some doubt; see the notes after the results.", "values": {"formation_energy_with_its_atom_put_in_its_element_eV": 2.93, "the_same_with_no_atom_moved_eV": 3.28, "element_as": "grey As (space group R-3m)", "change_of_net_moment_muB": null}, "structure": {"cell": {"a": 6.413}, "sites": [["In", "4e", 0.2413, 0.2413, 0.2413], ["Sb", "3c", 0, 0.5, 0.5], ["As", "1a", 0, 0, 0]], "relaxed_in": "r²SCAN+rVV10", "starting_structure": "an ordered model of a disordered alloy, made by putting other elements into a structure from the Materials Project or the Crystallography Open Database and relaxing it with the learned potential PET-OMat"}, "ground_state": {"method": "r²SCAN+rVV10", "program": "dft", "energy_above_hull_meV_per_atom": 15, "magnetic_order": "none"}, "notes_on_the_results": {"notes": ["Relaxing moves the nearest atoms: 4 In by 0.39 Å inwards on average. The distances that shorten by 0.4 Å or more, to under 3.6 Å, are 2 In–In from 4.38 to 3.23 Å.", "A learned potential (PET-OMat) gave DFT its first guess, and found no other low minimum by pushing the atoms around this vacancy. From the undistorted crystal, DFT reached the same energy.", "The remaining notes are on the crystal's structure and ground state.", "The ground state's bands, in r²SCAN+rVV10, touch or overlap only slightly, and that functional can close a real gap."]}, "run_times": {"this_property": ["The learned potential PET-OMat, relaxations of a supercell with a vacancy (47 atoms, 1 defect position): 24 s on 16 vCPUs (AMD EPYC).", "r²SCAN+rVV10 relaxation in a fixed cell, 3 runs (15 k-points): from 75 s (48 atoms, 5 steps) to 2.7 min (47 atoms, 12 steps) on 16 vCPUs (AMD EPYC), summing to 5.8 min.", "r²SCAN+rVV10 single point, 3 runs: from 28 s (47 atoms, 15 k-points) to 2.2 min (47 atoms, 96 k-points) on 16 vCPUs (AMD EPYC), summing to 3.2 min.", "r²SCAN+rVV10 single point (8 atoms, 90 k-points): 17 s on 4 vCPUs (AMD EPYC).", "Together these used 2.5 vCPU-hours.", "Its runs, timed or not, include those on the perfect crystal, but not any shared ones behind its element's energy."]}}